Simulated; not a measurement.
{"material": "Ge/Al₀.₈₇₅Ga₀.₁₂₅As on Ge(110)", "family": "junctions between semiconductors of different families", "design": {"substrate": "Ge", "face": "110", "first": "Ge", "second": "Al0.875Ga0.125As"}, "junction": "Ge/Al₀.₈₇₅Ga₀.₁₂₅As on Ge(110)", "substrate": "Ge", "face": "110", "method": "VASP. Each layer is strained to the substrate's lattice and relaxed in r²SCAN+rVV10. Its band edges are HSE06's, plus the shift that spin–orbit coupling gives the valence edge in r²SCAN. A superlattice of the two, relaxed in r²SCAN, lines them up. An alloy's conduction edge is the centre of its lowest unfolded valley. Its valence edge comes from the centre of its cell's three top levels, split again by the standard three-band formula, with its parents' calculated splitting under this strain and the cell's own strength of spin–orbit coupling.", "check_against_measurements": {"summary": "Against 14 measured junctions between families, the barrier for holes missed by 0.38 eV on average and by up to 0.75. Ten have germanium or its tin alloy as one side, six of them from one laboratory, and all ten steps came out too large in size. Only two join a III–V to a II–VI, and both came out about 0.2 eV too small. The other two, with silicon and copper chloride, came out 0.6 eV too small, and silicon-rich layers were left out of these rules after that was seen. Ten were measured on (001), where the offset depends on the interface's make-up, and all were calculated on (110). Barriers for electrons missed by 0.34 on average, their changes were no better than predicting none, and the gaps weren't scored.", "properties": {"barrier for holes": {"bar": "missed, with values 0.38 eV off on average against a bar of 0.34, though its error in a change is 0.17 where predicting no change has 0.49", "least_change_taken_as_resolved": "0.65 eV"}}, "failed": {"barrier for electrons": "an error in a change of 0.34 eV, against a bar of 0.17 and 0.33 for predicting no change"}}, "limits": "The atoms are at rest and the interfaces abrupt. Each layer is taken as coherent and uniform, whether or not it could be grown so. This method's gaps are mostly too small, by up to about 0.3 eV in cubic III–V compounds, 0.5 in cubic II–VI ones and 0.9 in ZnO, so it can close a narrow gap that is really open. Real interfaces between families mix and dope each other, which is left out. Against the centre of the top levels in cells of 256 atoms, in r²SCAN without spin–orbit coupling, an alloy's valence edge was mostly within 0.04 eV, but up to 0.12 too low in alloys of very unlike anions, whose highest, partly localised level lay up to 0.18 above it. The small cell also mixes the valleys, so the conduction edge can lie 0.3 eV above the cell's lowest level, and is then uncertain by about 0.1.", "definition": "A barrier is the step in energy that a carrier meets in passing from the first layer into the second, as the mean of the superlattice's two interfaces. For electrons it is the second layer's conduction edge less the first's, and for holes the first layer's valence edge less the second's.", "barriers_eV": {"HSE06": {"electrons": 0.075, "holes": 1.165}, "HSE06 with spin–orbit coupling": {"electrons": 0.075, "holes": 1.167}}, "alignment_as_calculated": "of type I, with both carriers in the first layer, though its smaller barrier is near enough to zero for the method's error to change the type", "first_layer": {"material": "Ge", "cell": "four atoms", "unstrained_a_by_Vegards_law_A": 5.65, "mean_strain_in_plane_percent": 0.0, "strain_along_growth_axis_percent": -0.0, "mean_tensile_stress_in_plane_GPa": -0.1, "mean_bond_lengths_A": {"Ge–Ge": 2.447}, "band_gap_eV": {"HSE06": 0.812, "HSE06 with spin–orbit coupling": 0.716}, "HSE06_valleys_above_conduction_edge_eV": {"L": [-0.0, -0.0, 0.0, 0.0], "Γ": [0.09], "Δ": [0.24, 0.24, 0.24], "X": [0.44, 0.44, 0.44]}, "r2SCAN_splitting_of_top_two_valence_bands_eV": 0.0, "structure_before_relaxing": {"cell_A": [[3.995, 0.0, 0.0], [0.0, 5.65, 0.0], [0.0, 0.0, 3.995]], "symbols": ["Ge", "Ge", "Ge", "Ge"], "positions_A": [[0.0, 0.0, 0.999], [0.0, 1.412, 2.996], [1.998, 2.825, 2.996], [1.998, 4.238, 0.999]]}, "structure_after_relaxing": {"cell_A": [[3.995, 0.0, 0.0], [0.0, 5.65, 0.0], [0.0, 0.0, 3.995]], "symbols": ["Ge", "Ge", "Ge", "Ge"], "positions_A": [[0.0, 0.0, 0.999], [0.0, 1.412, 2.996], [1.998, 2.825, 2.996], [1.998, 4.238, 0.999]]}}, "second_layer": {"material": "Al0.875Ga0.125As", "cell": "one special quasirandom structure of 32 atoms", "unstrained_a_by_Vegards_law_A": 5.664, "mean_strain_in_plane_percent": -0.25, "strain_along_growth_axis_percent": 0.17, "mean_tensile_stress_in_plane_GPa": -0.4, "mean_bond_lengths_A": {"Al–As": 2.45, "Ga–As": 2.452}, "band_gap_eV": {"HSE06": 2.052, "HSE06 with spin–orbit coupling": 1.959}, "HSE06_valleys_above_conduction_edge_eV": {"X": [0.02, 0.01, 0.0], "Δ": [0.14, 0.14, 0.12], "Γ": [0.64], "L": [0.7, 0.7, 0.66, 0.67]}, "splitting_of_top_two_valence_bands_from_its_parents_under_this_strain_eV": 0.021, "small_cells_own_highest_level_above_the_valence_edge_eV": -0.002, "structure_before_relaxing": {"cell_A": [[7.99, 0.0, 0.0], [0.0, 11.3, 0.0], [0.0, 0.0, 8.022]], "symbols": ["Al", "As", "Al", "As", "Al", "As", "Al", "As", "Al", "As", "Al", "As", "Al", "As", "Al", "As", "Al", "As", "Al", "As", "Ga", "As", "Al", "As", "Al", "As", "Al", "As", "Al", "As", "Ga", "As"], "positions_A": [[0.0, 0.0, 1.003], [0.0, 1.412, 3.008], [1.998, 2.825, 3.008], [1.998, 4.238, 1.003], [0.0, 0.0, 5.014], [0.0, 1.412, 7.019], [1.998, 2.825, 7.019], [1.998, 4.238, 5.014], [0.0, 5.65, 1.003], [0.0, 7.062, 3.008], [1.998, 8.475, 3.008], [1.998, 9.888, 1.003], [0.0, 5.65, 5.014], [0.0, 7.062, 7.019], [1.998, 8.475, 7.019], [1.998, 9.888, 5.014], [3.995, 0.0, 1.003], [3.995, 1.412, 3.008], [5.993, 2.825, 3.008], [5.993, 4.238, 1.003], [3.995, 0.0, 5.014], [3.995, 1.412, 7.019], [5.993, 2.825, 7.019], [5.993, 4.238, 5.014], [3.995, 5.65, 1.003], [3.995, 7.062, 3.008], [5.993, 8.475, 3.008], [5.993, 9.888, 1.003], [3.995, 5.65, 5.014], [3.995, 7.062, 7.019], [5.993, 8.475, 7.019], [5.993, 9.888, 5.014]]}, "structure_after_relaxing": {"cell_A": [[7.99, 0.0, 0.0], [0.0, 11.3, 0.0], [0.0, 0.0, 8.024]], "symbols": ["Al", "As", "Al", "As", "Al", "As", "Al", "As", "Al", "As", "Al", "As", "Al", "As", "Al", "As", "Al", "As", "Al", "As", "Ga", "As", "Al", "As", "Al", "As", "Al", "As", "Al", "As", "Ga", "As"], "positions_A": [[0.001, 0.001, 1.002], [-0.001, 1.41, 3.009], [1.997, 2.826, 3.011], [1.998, 4.236, 1.002], [0.001, 0.004, 5.017], [0.0, 1.412, 7.022], [1.997, 2.826, 7.019], [1.998, 4.238, 5.016], [-0.002, 5.652, 1.004], [0.0, 7.062, 3.01], [1.999, 8.477, 3.008], [1.997, 9.886, 1.003], [-0.002, 5.652, 5.014], [0.003, 7.061, 7.02], [1.999, 8.48, 7.022], [1.995, 9.885, 5.015], [3.994, -0.002, 1.001], [3.996, 1.411, 3.007], [5.993, 2.826, 3.011], [5.992, 4.235, 1.003], [3.995, -0.0, 5.016], [3.995, 1.413, 7.023], [5.993, 2.826, 7.019], [5.993, 4.236, 5.015], [3.997, 5.652, 1.004], [3.994, 7.061, 3.009], [5.991, 8.474, 3.008], [5.993, 9.887, 1.005], [3.997, 5.652, 5.014], [3.992, 7.059, 7.021], [5.991, 8.477, 7.021], [5.996, 9.886, 5.012]]}}, "superlattice_before_relaxing": {"cell_A": [[7.99, 0.0, 0.0], [0.0, 11.3, 0.0], [0.0, 0.0, 32.029]], "symbols": ["Ge", "Ge", "Ge", "Ge", "Ge", "Ge", "Ge", "Ge", "Ge", "Ge", "Ge", "Ge", "Ge", "Ge", "Ge", "Ge", "Ge", "Ge", "Ge", "Ge", "Ge", "Ge", "Ge", "Ge", "Ge", "Ge", "Ge", "Ge", "Ge", "Ge", "Ge", "Ge", "Ge", "Ge", "Ge", "Ge", "Ge", "Ge", "Ge", "Ge", "Ge", "Ge", "Ge", "Ge", "Ge", "Ge", "Ge", "Ge", "Ge", "Ge", "Ge", "Ge", "Ge", "Ge", "Ge", "Ge", "Ge", "Ge", "Ge", "Ge", "Ge", "Ge", "Ge", "Ge", "Al", "As", "Al", "As", "Al", "As", "Al", "As", "Al", "As", "Al", "As", "Al", "As", "Al", "As", "Al", "As", "Al", "As", "Ga", "As", "Al", "As", "Al", "As", "Al", "As", "Al", "As", "Ga", "As", "Al", "As", "Al", "As", "Al", "As", "Al", "As", "Al", "As", "Al", "As", "Al", "As", "Al", "As", "Al", "As", "Al", "As", "Ga", "As", "Al", "As", "Al", "As", "Al", "As", "Al", "As", "Ga", "As"], "positions_A": [[7.99, 0.0, 0.999], [7.99, 1.412, 2.996], [1.998, 2.825, 2.996], [1.998, 4.238, 0.999], [7.99, 0.0, 4.994], [7.99, 1.412, 6.992], [1.998, 2.825, 6.992], [1.998, 4.238, 4.994], [7.99, 0.0, 8.989], [7.99, 1.412, 10.987], [1.998, 2.825, 10.987], [1.998, 4.238, 8.989], [7.99, 0.0, 12.984], [7.99, 1.412, 14.982], [1.998, 2.825, 14.982], [1.998, 4.238, 12.984], [7.99, 5.65, 0.999], [7.99, 7.062, 2.996], [1.998, 8.475, 2.996], [1.998, 9.888, 0.999], [7.99, 5.65, 4.994], [7.99, 7.062, 6.992], [1.998, 8.475, 6.992], [1.998, 9.888, 4.994], [7.99, 5.65, 8.989], [7.99, 7.062, 10.987], [1.998, 8.475, 10.987], [1.998, 9.888, 8.989], [7.99, 5.65, 12.984], [7.99, 7.062, 14.982], [1.998, 8.475, 14.982], [1.998, 9.888, 12.984], [3.995, 0.0, 0.999], [3.995, 1.412, 2.996], [5.993, 2.825, 2.996], [5.993, 4.238, 0.999], [3.995, 0.0, 4.994], [3.995, 1.412, 6.992], [5.993, 2.825, 6.992], [5.993, 4.238, 4.994], [3.995, 0.0, 8.989], [3.995, 1.412, 10.987], [5.993, 2.825, 10.987], [5.993, 4.238, 8.989], [3.995, 0.0, 12.984], [3.995, 1.412, 14.982], [5.993, 2.825, 14.982], [5.993, 4.238, 12.984], [3.995, 5.65, 0.999], [3.995, 7.062, 2.996], [5.993, 8.475, 2.996], [5.993, 9.888, 0.999], [3.995, 5.65, 4.994], [3.995, 7.062, 6.992], [5.993, 8.475, 6.992], [5.993, 9.888, 4.994], [3.995, 5.65, 8.989], [3.995, 7.062, 10.987], [5.993, 8.475, 10.987], [5.993, 9.888, 8.989], [3.995, 5.65, 12.984], [3.995, 7.062, 14.982], [5.993, 8.475, 14.982], [5.993, 9.888, 12.984], [0.001, 0.001, 16.982], [7.989, 1.41, 18.989], [1.997, 2.826, 18.991], [1.998, 4.236, 16.983], [0.001, 0.004, 20.998], [0.0, 1.412, 23.002], [1.997, 2.826, 23.0], [1.998, 4.238, 20.997], [7.989, 5.652, 16.984], [0.0, 7.062, 18.991], [1.999, 8.477, 18.989], [1.997, 9.886, 16.984], [7.989, 5.652, 20.995], [0.003, 7.061, 23.001], [1.999, 8.48, 23.002], [1.995, 9.885, 20.995], [3.994, 11.298, 16.982], [3.996, 1.411, 18.987], [5.993, 2.826, 18.991], [5.992, 4.235, 16.984], [3.995, 11.3, 20.997], [3.995, 1.413, 23.004], [5.993, 2.826, 23.0], [5.993, 4.236, 20.996], [3.997, 5.652, 16.984], [3.994, 7.061, 18.989], [5.991, 8.474, 18.988], [5.993, 9.887, 16.986], [3.997, 5.652, 20.995], [3.992, 7.059, 23.002], [5.991, 8.477, 23.002], [5.996, 9.886, 20.993], [0.001, 0.001, 25.006], [7.989, 1.41, 27.013], [1.997, 2.826, 27.015], [1.998, 4.236, 25.007], [0.001, 0.004, 29.022], [0.0, 1.412, 31.026], [1.997, 2.826, 31.024], [1.998, 4.238, 29.02], [7.989, 5.652, 25.008], [0.0, 7.062, 27.015], [1.999, 8.477, 27.013], [1.997, 9.886, 25.008], [7.989, 5.652, 29.019], [0.003, 7.061, 31.025], [1.999, 8.48, 31.026], [1.995, 9.885, 29.019], [3.994, 11.298, 25.006], [3.996, 1.411, 27.011], [5.993, 2.826, 27.015], [5.992, 4.235, 25.008], [3.995, 11.3, 29.021], [3.995, 1.413, 31.028], [5.993, 2.826, 31.024], [5.993, 4.236, 29.02], [3.997, 5.652, 25.008], [3.994, 7.061, 27.013], [5.991, 8.474, 27.012], [5.993, 9.887, 25.01], [3.997, 5.652, 29.019], [3.992, 7.059, 31.025], [5.991, 8.477, 31.026], [5.996, 9.886, 29.017]]}, "superlattice_after_relaxing": {"cell_A": [[7.99, 0.0, 0.0], [0.0, 11.3, 0.0], [0.0, 0.0, 32.029]], "symbols": ["Ge", "Ge", "Ge", "Ge", "Ge", "Ge", "Ge", "Ge", "Ge", "Ge", "Ge", "Ge", "Ge", "Ge", "Ge", "Ge", "Ge", "Ge", "Ge", "Ge", "Ge", "Ge", "Ge", "Ge", "Ge", "Ge", "Ge", "Ge", "Ge", "Ge", "Ge", "Ge", "Ge", "Ge", "Ge", "Ge", "Ge", "Ge", "Ge", "Ge", "Ge", "Ge", "Ge", "Ge", "Ge", "Ge", "Ge", "Ge", "Ge", "Ge", "Ge", "Ge", "Ge", "Ge", "Ge", "Ge", "Ge", "Ge", "Ge", "Ge", "Ge", "Ge", "Ge", "Ge", "Al", "As", "Al", "As", "Al", "As", "Al", "As", "Al", "As", "Al", "As", "Al", "As", "Al", "As", "Al", "As", "Al", "As", "Ga", "As", "Al", "As", "Al", "As", "Al", "As", "Al", "As", "Ga", "As", "Al", "As", "Al", "As", "Al", "As", "Al", "As", "Al", "As", "Al", "As", "Al", "As", "Al", "As", "Al", "As", "Al", "As", "Ga", "As", "Al", "As", "Al", "As", "Al", "As", "Al", "As", "Ga", "As"], "positions_A": [[7.995, 0.023, 1.037], [7.989, 1.512, 2.986], [1.998, 2.925, 2.995], [1.999, 4.263, 0.953], [7.99, 0.087, 4.982], [7.99, 1.497, 6.984], [1.998, 2.91, 6.999], [1.998, 4.321, 5.0], [7.99, 0.086, 8.983], [7.99, 1.498, 10.98], [1.997, 2.911, 11.0], [1.998, 4.322, 8.999], [7.99, 0.101, 12.982], [7.99, 1.437, 15.025], [1.997, 2.846, 14.94], [1.997, 4.337, 12.995], [7.99, 5.673, 1.036], [7.993, 7.159, 2.984], [1.998, 8.576, 2.999], [1.998, 9.91, 0.954], [7.991, 5.736, 4.982], [7.991, 7.147, 6.983], [1.998, 8.561, 6.999], [1.997, 9.973, 5.002], [7.99, 5.736, 8.983], [7.99, 7.148, 10.98], [1.997, 8.562, 11.0], [1.997, 9.972, 8.999], [7.99, 5.751, 12.982], [7.99, 7.086, 15.025], [1.997, 8.495, 14.939], [1.997, 9.987, 12.996], [3.991, 0.024, 1.033], [3.997, 1.512, 2.984], [5.993, 2.927, 2.998], [5.992, 4.262, 0.954], [3.995, 0.087, 4.981], [3.995, 1.497, 6.983], [5.993, 2.911, 6.999], [5.993, 4.323, 5.002], [3.995, 0.086, 8.983], [3.995, 1.498, 10.98], [5.993, 2.911, 11.0], [5.993, 4.322, 8.999], [3.995, 0.101, 12.983], [3.995, 1.438, 15.026], [5.993, 2.846, 14.939], [5.993, 4.337, 12.995], [3.996, 5.674, 1.038], [3.993, 7.16, 2.985], [5.993, 8.569, 3.001], [5.992, 9.918, 0.966], [3.995, 5.736, 4.982], [3.995, 7.147, 6.984], [5.993, 8.56, 6.998], [5.993, 9.973, 5.0], [3.995, 5.736, 8.983], [3.995, 7.148, 10.98], [5.993, 8.562, 11.0], [5.993, 9.972, 8.998], [3.995, 5.751, 12.982], [3.995, 7.086, 15.024], [5.993, 8.495, 14.939], [5.993, 9.987, 12.995], [-0.0, -0.042, 16.991], [7.99, 1.327, 19.021], [1.997, 2.734, 19.002], [1.998, 4.18, 17.013], [0.002, -0.076, 21.018], [0.0, 1.335, 23.013], [1.997, 2.747, 22.997], [1.997, 4.159, 20.996], [7.99, 5.608, 16.992], [-0.0, 6.979, 19.023], [1.999, 8.386, 18.999], [1.997, 9.831, 17.011], [7.989, 5.571, 21.015], [0.003, 6.983, 23.012], [1.999, 8.401, 22.998], [1.995, 9.806, 20.995], [3.995, 11.256, 16.991], [3.995, 1.327, 19.018], [5.993, 2.734, 19.001], [5.992, 4.18, 17.012], [3.996, 11.22, 21.017], [3.995, 1.336, 23.015], [5.993, 2.747, 22.996], [5.993, 4.158, 20.995], [3.995, 5.607, 16.99], [3.995, 6.977, 19.021], [5.991, 8.384, 18.999], [5.993, 9.831, 17.012], [3.997, 5.571, 21.015], [3.992, 6.982, 23.012], [5.992, 8.399, 22.997], [5.997, 9.809, 20.993], [0.0, -0.079, 25.009], [7.99, 1.332, 27.012], [1.997, 2.745, 26.994], [1.999, 4.159, 24.995], [-0.001, -0.09, 29.008], [0.001, 1.357, 30.994], [1.997, 2.784, 31.014], [1.998, 4.156, 28.987], [7.989, 5.572, 25.012], [-0.0, 6.983, 27.015], [1.999, 8.394, 26.992], [1.997, 9.808, 24.996], [7.987, 5.563, 29.011], [-0.004, 7.012, 30.997], [1.999, 8.433, 31.018], [1.994, 9.799, 28.986], [3.995, 11.218, 25.008], [3.995, 1.333, 27.007], [5.993, 2.743, 26.993], [5.992, 4.157, 24.996], [3.998, 11.205, 29.007], [3.995, 1.359, 30.992], [5.994, 2.783, 31.016], [5.993, 4.152, 28.986], [3.997, 5.572, 25.011], [3.995, 6.981, 27.014], [5.991, 8.392, 26.995], [5.993, 9.809, 25.0], [3.998, 5.562, 29.011], [4.0, 7.01, 30.998], [5.992, 8.454, 31.049], [5.997, 9.797, 28.991]]}, "run_times": ["r²SCAN+rVV10 relaxation of a strained layer in VASP, 2 runs (4 to 32 atoms): 65 to 501 s each on 16 vCPUs (AMD EPYC, Intel Xeon).", "r²SCAN and HSE06 levels of a strained layer in VASP, 2 runs (4 to 32 atoms): 246 to 720 s each on 16 vCPUs (AMD EPYC, Intel Xeon).", "r²SCAN levels of a strained layer, without and with spin–orbit coupling, in VASP, 2 runs (4 to 32 atoms): 62 to 390 s each on 16 vCPUs (AMD EPYC, Intel Xeon).", "r²SCAN relaxation of the superlattice in VASP (128 atoms): 1,604 s on 60 vCPUs (AMD EPYC)."]}